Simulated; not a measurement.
{"material": "amorphous Ca₀.₅Sn₀.₅O₁.₀₉N₀.₂₇ on GaN", "family": "amorphous insulators on GaN and silicon carbide", "design": {"channel": "GaN", "host": "Ca", "guest": "Sn", "share": 0.5, "nitrogen": 0.2}, "what": "one periodic stack of amorphous Ca₀.₅Sn₀.₅O₁.₀₉N₀.₂₇ and GaN(0001), with two interfaces", "formula": "Ca26Ga120Sn26H18N136O63", "method": "Quenched from the melt with the learned potential PET-MAD, and partly relaxed in r²SCAN with the channel's inner planes held. The barriers use this stack's line-up, HSE06 edges for the channel, and dielectric-dependent PBE0 edges for the vibrating glass. The channel is two mirrored halves, whose backs are capped with hydrogen and face each other across a gap.", "check_against_measurements": {"summary": "Barriers for holes were compared with 18 photoemission values from three groups, mostly of simple oxides on GaN. A change of insulator within one group's values was 0.63 eV off, against 1.03 eV for predicting no change, but among the metal oxides alone it was hardly better than predicting no change. Barriers for electrons failed the same check (1.6 eV off, no better than no change), and oxynitrides, the interface's own dipole and the other properties are unchecked.", "properties": {"barrier for holes": {"bar": "missed, with an error in a change of 0.63 eV, where 0.5 was allowed and predicting no change gives 1.03", "least_change_taken_as_resolved": "0.65 eV"}}, "failed": {"barrier for electrons": "an error in a change of 1.63 eV, against a bar of 0.50 and 1.60 for predicting no change"}}, "caveats": ["By our own rule, a cell is partly crystallised if its cations' strongest Bragg peak is over half a perfect crystal's. Glassy ones have 0.15 to 0.4 of it, and some lie between.", "The hybrid's gaps of these glasses can miss those of real films by about 2 eV either way. Silica's is 9.9 eV against a measured 8.9 (Afanas'ev and Stesmans, 2000), and MgO's barriers on GaN are 2.3 eV for holes and 0.1 for electrons, against a measured 1.2 and 2.8 (Supardan and colleagues, 2019)."], "caution": "Some of these results are doubtful; see the notes after them.", "quench_ps": 13.8, "partly_crystallised": false, "strongest_bragg_peak_of_the_cations": 0.314, "barriers_ev": {"electrons": -0.061, "holes": -0.659}, "r2scan_gap_at_one_k_point_ev": 0.084, "largest_force_left_ev_angstrom": 0.864, "structure_from_learned_potential": {"lattice_angstrom": [[9.567, 5.524, 0.0], [-9.567, 5.524, 0.0], [0.0, 0.0, 50.521]], "sites_fractional": [["Ga", 0.9994, 0.5012, 0.554], ["Ga", 0.1681, 0.8333, 0.5572], ["Ga", 0.0007, 0.9967, 0.5554], ["Ga", 0.1656, 0.3304, 0.556], ["Ga", 0.3448, 0.6703, 0.554], ["Ga", 0.3355, 0.1657, 0.5518], ["Ga", 0.5027, 0.5007, 0.5547], ["Ga", 0.6571, 0.8238, 0.5548], ["Ga", 0.5045, 0.0048, 0.5568], ["Ga", 0.672, 0.3316, 0.5561], ["Ga", 0.8303, 0.6654, 0.5558], ["Ga", 0.8338, 0.165, 0.5555], ["N", 0.1742, 0.6695, 0.5439], ["N", 0.3351, 0.9972, 0.5431], ["N", 0.1635, 0.1646, 0.5416], ["N", 0.332, 0.4971, 0.5429], ["N", 0.5021, 0.8411, 0.5417], ["N", 0.5045, 0.335, 0.5431], ["N", 0.6669, 0.6651, 0.5415], ["N", 0.831, 0.9936, 0.5441], ["N", 0.6687, 0.1659, 0.5425], ["N", 0.8305, 0.5007, 0.5421], ["N", 0.0012, 0.8301, 0.5436], ["N", 0.0011, 0.3328, 0.5432], ["Ga", 0.1678, 0.6676, 0.5042], ["Ga", 0.3337, 0.9985, 0.504], ["Ga", 0.1656, 0.1665, 0.5033], ["Ga", 0.3329, 0.4992, 0.5038], ["Ga", 0.5006, 0.835, 0.5032], ["Ga", 0.5017, 0.3346, 0.5038], ["Ga", 0.6673, 0.6667, 0.5034], ["Ga", 0.8331, 0.999, 0.5043], ["Ga", 0.6667, 0.1665, 0.5041], ["Ga", 0.8321, 0.5001, 0.5038], ["Ga", 0.0002, 0.8326, 0.5044], ["Ga", 0.0003, 0.3331, 0.5041], ["N", 0.0, 0.5, 0.4913], ["N", 0.1667, 0.8333, 0.4913], ["N", 0.0, 0.0, 0.4913], ["N", 0.1667, 0.3333, 0.4913], ["N", 0.3333, 0.6667, 0.4913], ["N", 0.3333, 0.1667, 0.4913], ["N", 0.5, 0.5, 0.4913], ["N", 0.6667, 0.8333, 0.4913], ["N", 0.5, 0.0, 0.4913], ["N", 0.6667, 0.3333, 0.4913], ["N", 0.8333, 0.6667, 0.4913], ["N", 0.8333, 0.1667, 0.4913], ["Ga", 0.0, 0.5, 0.4526], ["Ga", 0.1667, 0.8333, 0.4526], ["Ga", 0.0, 0.0, 0.4526], ["Ga", 0.1667, 0.3333, 0.4526], ["Ga", 0.3333, 0.6667, 0.4526], ["Ga", 0.3333, 0.1667, 0.4526], ["Ga", 0.5, 0.5, 0.4526], ["Ga", 0.6667, 0.8333, 0.4526], ["Ga", 0.5, 0.0, 0.4526], ["Ga", 0.6667, 0.3333, 0.4526], ["Ga", 0.8333, 0.6667, 0.4526], ["Ga", 0.8333, 0.1667, 0.4526], ["N", 0.1667, 0.6667, 0.4399], ["N", 0.3333, 1.0, 0.4399], ["N", 0.1667, 0.1667, 0.4399], ["N", 0.3333, 0.5, 0.4399], ["N", 0.5, 0.8333, 0.4399], ["N", 0.5, 0.3333, 0.4399], ["N", 0.6667, 0.6667, 0.4399], ["N", 0.8333, 1.0, 0.4399], ["N", 0.6667, 0.1667, 0.4399], ["N", 0.8333, 0.5, 0.4399], ["N", 0.0, 0.8333, 0.4399], ["N", 1.0, 0.3333, 0.4399], ["Ga", 0.1667, 0.6667, 0.4011], ["Ga", 0.3333, 1.0, 0.4011], ["Ga", 0.1667, 0.1667, 0.4011], ["Ga", 0.3333, 0.5, 0.4011], ["Ga", 0.5, 0.8333, 0.4011], ["Ga", 0.5, 0.3333, 0.4011], ["Ga", 0.6667, 0.6667, 0.4011], ["Ga", 0.8333, 1.0, 0.4011], ["Ga", 0.6667, 0.1667, 0.4011], ["Ga", 0.8333, 0.5, 0.4011], ["Ga", 0.0, 0.8333, 0.4011], ["Ga", 1.0, 0.3333, 0.4011], ["N", 0.0, 0.5, 0.3885], ["N", 0.1667, 0.8333, 0.3885], ["N", 0.0, 0.0, 0.3885], ["N", 0.1667, 0.3333, 0.3885], ["N", 0.3333, 0.6667, 0.3885], ["N", 0.3333, 0.1667, 0.3885], ["N", 0.5, 0.5, 0.3885], ["N", 0.6667, 0.8333, 0.3885], ["N", 0.5, 0.0, 0.3885], ["N", 0.6667, 0.3333, 0.3885], ["N", 0.8333, 0.6667, 0.3885], ["N", 0.8333, 0.1667, 0.3885], ["Ga", 0.0, 0.5, 0.3497], ["Ga", 0.1667, 0.8333, 0.3497], ["Ga", 0.0, 0.0, 0.3497], ["Ga", 0.1667, 0.3333, 0.3497], ["Ga", 0.3333, 0.6667, 0.3497], ["Ga", 0.3333, 0.1667, 0.3497], ["Ga", 0.5, 0.5, 0.3497], ["Ga", 0.6667, 0.8333, 0.3497], ["Ga", 0.5, 0.0, 0.3497], ["Ga", 0.6667, 0.3333, 0.3497], ["Ga", 0.8333, 0.6667, 0.3497], ["Ga", 0.8333, 0.1667, 0.3497], ["N", 0.1667, 0.6667, 0.3371], ["N", 0.3333, 1.0, 0.3371], ["N", 0.1667, 0.1667, 0.3371], ["N", 0.3333, 0.5, 0.3371], ["N", 0.5, 0.8333, 0.3371], ["N", 0.5, 0.3333, 0.3371], ["N", 0.6667, 0.6667, 0.3371], ["N", 0.8333, 1.0, 0.3371], ["N", 0.6667, 0.1667, 0.3371], ["N", 0.8333, 0.5, 0.3371], ["N", 0.0, 0.8333, 0.3371], ["N", 1.0, 0.3333, 0.3371], ["H", 0.3333, 1.0, 0.3169], ["H", 0.1667, 0.1667, 0.3169], ["H", 0.3333, 0.5, 0.3169], ["H", 0.5, 0.8333, 0.3169], ["H", 0.6667, 0.6667, 0.3169], ["H", 0.6667, 0.1667, 0.3169], ["H", 0.8333, 0.5, 0.3169], ["H", 0.0, 0.8333, 0.3169], ["H", 1.0, 0.3333, 0.3169], ["Ga", 0.0023, 0.5044, 0.0027], ["Ga", 0.1704, 0.8335, 0.9997], ["Ga", 0.9988, 0.9982, 0.9983], ["Ga", 0.1685, 0.3334, 0.9996], ["Ga", 0.3335, 0.6658, 0.0001], ["Ga", 0.3306, 0.1666, 0.9993], ["Ga", 0.5038, 0.4944, 0.999], ["Ga", 0.666, 0.829, 0.9996], ["Ga", 0.5026, 0.9995, 0.9992], ["Ga", 0.6643, 0.3292, 0.0002], ["Ga", 0.833, 0.6629, 0.9982], ["Ga", 0.8357, 0.1674, 0.0008], ["N", 0.1717, 0.6703, 0.0143], ["N", 0.3365, 0.0006, 0.0122], ["N", 0.1633, 0.1644, 0.0127], ["N", 0.3367, 0.499, 0.0121], ["N", 0.5022, 0.834, 0.0127], ["N", 0.4983, 0.3285, 0.0135], ["N", 0.6677, 0.665, 0.0125], ["N", 0.8329, 0.9977, 0.0124], ["N", 0.6671, 0.1643, 0.0129], ["N", 0.8298, 0.4963, 0.0134], ["N", 0.0015, 0.8327, 0.0116], ["N", 0.0019, 0.334, 0.013], ["Ga", 0.1681, 0.668, 0.0519], ["Ga", 0.334, 0.0002, 0.0507], ["Ga", 0.1661, 0.166, 0.0509], ["Ga", 0.3342, 0.4998, 0.0507], ["Ga", 0.5006, 0.8338, 0.051], ["Ga", 0.4996, 0.3327, 0.0513], ["Ga", 0.6669, 0.6663, 0.0507], ["Ga", 0.8335, 0.9993, 0.0509], ["Ga", 0.6664, 0.1664, 0.0512], ["Ga", 0.8321, 0.4997, 0.0513], ["Ga", 0.0001, 0.8332, 0.0504], ["Ga", 0.0006, 0.3332, 0.0514], ["N", 0.0, 0.5, 0.0641], ["N", 0.1667, 0.8333, 0.0641], ["N", 0.0, 0.0, 0.0641], ["N", 0.1667, 0.3333, 0.0641], ["N", 0.3333, 0.6667, 0.0641], ["N", 0.3333, 0.1667, 0.0641], ["N", 0.5, 0.5, 0.0641], ["N", 0.6667, 0.8333, 0.0641], ["N", 0.5, 0.0, 0.0641], ["N", 0.6667, 0.3333, 0.0641], ["N", 0.8333, 0.6667, 0.0641], ["N", 0.8333, 0.1667, 0.0641], ["Ga", 0.0, 0.5, 0.1028], ["Ga", 0.1667, 0.8333, 0.1028], ["Ga", 0.0, 0.0, 0.1028], ["Ga", 0.1667, 0.3333, 0.1028], ["Ga", 0.3333, 0.6667, 0.1028], ["Ga", 0.3333, 0.1667, 0.1028], ["Ga", 0.5, 0.5, 0.1028], ["Ga", 0.6667, 0.8333, 0.1028], ["Ga", 0.5, 0.0, 0.1028], ["Ga", 0.6667, 0.3333, 0.1028], ["Ga", 0.8333, 0.6667, 0.1028], ["Ga", 0.8333, 0.1667, 0.1028], ["N", 0.1667, 0.6667, 0.1155], ["N", 0.3333, 1.0, 0.1155], ["N", 0.1667, 0.1667, 0.1155], ["N", 0.3333, 0.5, 0.1155], ["N", 0.5, 0.8333, 0.1155], ["N", 0.5, 0.3333, 0.1155], ["N", 0.6667, 0.6667, 0.1155], ["N", 0.8333, 1.0, 0.1155], ["N", 0.6667, 0.1667, 0.1155], ["N", 0.8333, 0.5, 0.1155], ["N", 0.0, 0.8333, 0.1155], ["N", 1.0, 0.3333, 0.1155], ["Ga", 0.1667, 0.6667, 0.1542], ["Ga", 0.3333, 1.0, 0.1542], ["Ga", 0.1667, 0.1667, 0.1542], ["Ga", 0.3333, 0.5, 0.1542], ["Ga", 0.5, 0.8333, 0.1542], ["Ga", 0.5, 0.3333, 0.1542], ["Ga", 0.6667, 0.6667, 0.1542], ["Ga", 0.8333, 1.0, 0.1542], ["Ga", 0.6667, 0.1667, 0.1542], ["Ga", 0.8333, 0.5, 0.1542], ["Ga", 0.0, 0.8333, 0.1542], ["Ga", 1.0, 0.3333, 0.1542], ["N", 0.0, 0.5, 0.1669], ["N", 0.1667, 0.8333, 0.1669], ["N", 0.0, 0.0, 0.1669], ["N", 0.1667, 0.3333, 0.1669], ["N", 0.3333, 0.6667, 0.1669], ["N", 0.3333, 0.1667, 0.1669], ["N", 0.5, 0.5, 0.1669], ["N", 0.6667, 0.8333, 0.1669], ["N", 0.5, 0.0, 0.1669], ["N", 0.6667, 0.3333, 0.1669], ["N", 0.8333, 0.6667, 0.1669], ["N", 0.8333, 0.1667, 0.1669], ["Ga", 0.0, 0.5, 0.2056], ["Ga", 0.1667, 0.8333, 0.2056], ["Ga", 0.0, 0.0, 0.2056], ["Ga", 0.1667, 0.3333, 0.2056], ["Ga", 0.3333, 0.6667, 0.2056], ["Ga", 0.3333, 0.1667, 0.2056], ["Ga", 0.5, 0.5, 0.2056], ["Ga", 0.6667, 0.8333, 0.2056], ["Ga", 0.5, 0.0, 0.2056], ["Ga", 0.6667, 0.3333, 0.2056], ["Ga", 0.8333, 0.6667, 0.2056], ["Ga", 0.8333, 0.1667, 0.2056], ["N", 0.1667, 0.6667, 0.2183], ["N", 0.3333, 1.0, 0.2183], ["N", 0.1667, 0.1667, 0.2183], ["N", 0.3333, 0.5, 0.2183], ["N", 0.5, 0.8333, 0.2183], ["N", 0.5, 0.3333, 0.2183], ["N", 0.6667, 0.6667, 0.2183], ["N", 0.8333, 1.0, 0.2183], ["N", 0.6667, 0.1667, 0.2183], ["N", 0.8333, 0.5, 0.2183], ["N", 0.0, 0.8333, 0.2183], ["N", 1.0, 0.3333, 0.2183], ["H", 0.3333, 1.0, 0.2385], ["H", 0.1667, 0.1667, 0.2385], ["H", 0.3333, 0.5, 0.2385], ["H", 0.5, 0.8333, 0.2385], ["H", 0.6667, 0.6667, 0.2385], ["H", 0.6667, 0.1667, 0.2385], ["H", 0.8333, 0.5, 0.2385], ["H", 0.0, 0.8333, 0.2385], ["H", 1.0, 0.3333, 0.2385], ["O", 0.7101, 0.016, 0.6384], ["O", 0.0927, 0.5093, 0.8709], ["O", 0.5639, 0.0516, 0.8421], ["Sn", 0.574, 0.9786, 0.7462], ["O", 0.9978, 0.1771, 0.8576], ["Sn", 0.8921, 0.1479, 0.8903], ["O", 0.9699, 0.5294, 0.5878], ["O", 0.1271, 0.5322, 0.6979], ["Sn", 0.4596, 0.9494, 0.8095], ["Sn", 0.1306, 0.3638, 0.7166], ["Sn", 0.4845, 0.4594, 0.6812], ["O", 0.3448, 0.7369, 0.8578], ["N", 0.9371, 0.3413, 0.6391], ["O", 0.6674, 0.8327, 0.9625], ["O", 0.0737, 0.6446, 0.767], ["O", 0.0147, 0.8009, 0.9152], ["O", 0.6424, 0.3074, 0.9637], ["Sn", 0.6866, 0.004, 0.9452], ["N", 0.5875, 0.3916, 0.8021], ["Ca", 0.7126, 0.4816, 0.6201], ["Sn", 0.079, 0.1939, 0.7751], ["Sn", 0.0107, 0.4588, 0.7852], ["Ca", 0.1069, 0.3826, 0.8358], ["Ca", 0.326, 0.466, 0.6233], ["O", 0.3304, 0.9457, 0.6599], ["O", 0.5124, 0.0026, 0.5941], ["N", 0.7486, 0.9749, 0.9094], ["Sn", 0.1504, 0.1644, 0.9434], ["Ca", 0.5497, 0.2148, 0.8716], ["Ca", 0.5661, 0.8927, 0.8744], ["O", 0.1234, 0.1916, 0.7351], ["Sn", 0.6823, 0.1556, 0.6146], ["O", 0.0428, 0.8006, 0.7094], ["O", 0.0284, 0.5311, 0.9678], ["N", 0.9709, 0.2577, 0.7966], ["Sn", 0.6806, 0.4796, 0.9401], ["O", 0.9879, 0.0051, 0.9616], ["O", 0.1597, 0.3278, 0.9633], ["O", 0.669, 0.3104, 0.5924], ["O", 0.2789, 0.2593, 0.7868], ["O", 0.593, 0.7377, 0.8508], ["Ca", 0.9611, 0.1325, 0.6234], ["O", 0.1664, 0.8479, 0.5947], ["O", 0.3523, 0.6793, 0.9643], ["O", 0.3453, 0.4907, 0.8989], ["N", 0.8354, 0.6547, 0.9615], ["O", 0.4877, 0.6044, 0.7484], ["Sn", 0.0419, 0.5384, 0.6227], ["Ca", 0.8767, 0.4647, 0.8802], ["O", 0.3223, 0.4236, 0.7024], ["O", 0.3649, 0.2086, 0.8523], ["N", 0.9587, 0.6503, 0.6396], ["O", 0.181, 0.824, 0.9628], ["O", 0.9964, 0.9868, 0.7762], ["Sn", 0.7704, 0.518, 0.8225], ["O", 0.8256, 0.3947, 0.7611], ["O", 0.9566, 0.2445, 0.6948], ["O", 0.1759, 0.3061, 0.5928], ["Ca", 0.6382, 0.2822, 0.7078], ["O", 0.528, 0.2897, 0.7428], ["O", 0.3838, 0.839, 0.735], ["Sn", 0.6635, 0.7207, 0.7296], ["Ca", 0.563, 0.5574, 0.8753], ["O", 0.783, 0.8543, 0.7], ["Ca", 0.32, 0.6597, 0.7644], ["N", 0.2769, 0.2174, 0.6372], ["O", 0.5236, 0.4825, 0.9636], ["O", 0.5527, 0.3034, 0.9145], ["O", 0.031, 0.0044, 0.5933], ["Ca", 0.4703, 0.6074, 0.9376], ["O", 0.8347, 0.47, 0.6939], ["N", 0.3538, 0.4524, 0.8407], ["Sn", 0.3381, 0.8197, 0.9411], ["Ca", 0.9916, 0.3641, 0.9424], ["Sn", 0.2691, 0.6152, 0.891], ["Ca", 0.2298, 0.2721, 0.879], ["Ca", 0.757, 0.8199, 0.7889], ["O", 0.861, 0.4814, 0.9234], ["N", 0.5147, 0.6998, 0.586], ["O", 0.6416, 0.0864, 0.713], ["O", 0.5471, 0.5523, 0.6463], ["O", 0.8309, 0.1531, 0.5917], ["N", 0.2143, 0.5728, 0.8072], ["Sn", 0.4626, 0.1547, 0.9421], ["Ca", 0.3378, 0.8474, 0.6203], ["O", 0.2477, 0.6174, 0.6253], ["O", 0.1526, 0.4283, 0.7537], ["O", 0.7037, 0.9036, 0.7495], ["N", 0.3094, 0.1556, 0.9627], ["O", 0.6478, 0.5656, 0.7037], ["Sn", 0.0054, 0.6628, 0.943], ["Ca", 0.6757, 0.7936, 0.6245], ["O", 0.0555, 0.244, 0.9148], ["O", 0.87, 0.7168, 0.8124], ["O", 0.8178, 0.7269, 0.7512], ["O", 0.8921, 0.8789, 0.6397], ["Ca", 0.9772, 0.944, 0.7298], ["N", 0.5888, 0.0887, 0.7806], ["Sn", 0.3968, 0.3224, 0.8202], ["O", 0.7775, 0.2299, 0.8768], ["Ca", 0.876, 0.7225, 0.6779], ["O", 0.5991, 0.2274, 0.6427], ["O", 0.6909, 0.4609, 0.8592], ["O", 0.4401, 0.7734, 0.9118], ["Ca", 0.7584, 0.0319, 0.6845], ["O", 0.8309, 0.1705, 0.9641], ["O", 0.169, 0.6605, 0.9205], ["Ca", 0.835, 0.8241, 0.9322], ["Sn", 0.985, 0.8098, 0.614], ["Sn", 0.4174, 0.6521, 0.8273], ["O", 0.6587, 0.6128, 0.9155], ["Sn", 0.3963, 0.1443, 0.6536], ["Ca", 0.7917, 0.1907, 0.8284], ["Sn", 0.179, 0.9301, 0.8919], ["N", 0.5104, 0.8027, 0.7983], ["O", 0.8077, 0.6902, 0.5925], ["O", 0.4581, 0.2694, 0.6851], ["Ca", 0.2368, 0.7974, 0.6998], ["Ca", 0.3866, 0.3721, 0.7474], ["Ca", 0.068, 0.83, 0.7867], ["Sn", 0.6298, 0.2868, 0.7738], ["N", 0.9098, 0.4504, 0.8227], ["Ca", 0.1429, 0.6911, 0.8364], ["O", 0.1893, 0.1047, 0.9081], ["Ca", 0.9125, 0.5973, 0.7351], ["Sn", 0.2492, 0.1631, 0.5987], ["N", 0.5078, 0.0013, 0.9597], ["Sn", 0.9522, 0.409, 0.6768], ["O", 0.3616, 0.9836, 0.9152], ["O", 0.2596, 0.8895, 0.8111], ["N", 0.5045, 0.5803, 0.5905]]}, "structure_after_r2scan": {"lattice_angstrom": [[9.567, 5.524, 0.0], [-9.567, 5.524, 0.0], [0.0, 0.0, 50.521]], "sites_fractional": [["Ga", 0.9976, 0.498, 0.5534], ["Ga", 0.1657, 0.8349, 0.5573], ["Ga", 0.9999, 0.9981, 0.5555], ["Ga", 0.1652, 0.3299, 0.5558], ["Ga", 0.3324, 0.6668, 0.5486], ["Ga", 0.3355, 0.1665, 0.5535], ["Ga", 0.5051, 0.5065, 0.5548], ["Ga", 0.6601, 0.82, 0.5581], ["Ga", 0.5049, 0.0051, 0.5583], ["Ga", 0.6717, 0.3327, 0.5562], ["Ga", 0.8327, 0.6649, 0.5548], ["Ga", 0.8321, 0.1642, 0.5566], ["N", 0.1676, 0.6705, 0.5423], ["N", 0.336, 0.9983, 0.5436], ["N", 0.1643, 0.1648, 0.5415], ["N", 0.3315, 0.4981, 0.5424], ["N", 0.5016, 0.8359, 0.5438], ["N", 0.5029, 0.3363, 0.5434], ["N", 0.6689, 0.6671, 0.541], ["N", 0.8287, 0.993, 0.5447], ["N", 0.6676, 0.1653, 0.5428], ["N", 0.8311, 0.4993, 0.5416], ["N", 0.0016, 0.833, 0.5429], ["N", 1.0, 0.3302, 0.543], ["Ga", 0.1652, 0.6678, 0.5032], ["Ga", 0.334, 0.9991, 0.5045], ["Ga", 0.1657, 0.1661, 0.5035], ["Ga", 0.3329, 0.4977, 0.5032], ["Ga", 0.5031, 0.8367, 0.504], ["Ga", 0.5014, 0.3342, 0.5042], ["Ga", 0.6675, 0.6674, 0.5035], ["Ga", 0.8325, 0.9987, 0.5051], ["Ga", 0.6669, 0.1666, 0.5044], ["Ga", 0.8318, 0.4998, 0.5037], ["Ga", 0.0002, 0.8334, 0.5043], ["Ga", 0.9997, 0.332, 0.5042], ["N", 0.0, 0.5, 0.4913], ["N", 0.1667, 0.8333, 0.4913], ["N", 0.0, 0.0, 0.4913], ["N", 0.1667, 0.3333, 0.4913], ["N", 0.3333, 0.6667, 0.4913], ["N", 0.3333, 0.1667, 0.4913], ["N", 0.5, 0.5, 0.4913], ["N", 0.6667, 0.8333, 0.4913], ["N", 0.5, 0.0, 0.4913], ["N", 0.6667, 0.3333, 0.4913], ["N", 0.8333, 0.6667, 0.4913], ["N", 0.8333, 0.1667, 0.4913], ["Ga", 0.0, 0.5, 0.4526], ["Ga", 0.1667, 0.8333, 0.4526], ["Ga", 0.0, 0.0, 0.4526], ["Ga", 0.1667, 0.3333, 0.4526], ["Ga", 0.3333, 0.6667, 0.4526], ["Ga", 0.3333, 0.1667, 0.4526], ["Ga", 0.5, 0.5, 0.4526], ["Ga", 0.6667, 0.8333, 0.4526], ["Ga", 0.5, 0.0, 0.4526], ["Ga", 0.6667, 0.3333, 0.4526], ["Ga", 0.8333, 0.6667, 0.4526], ["Ga", 0.8333, 0.1667, 0.4526], ["N", 0.1667, 0.6667, 0.4399], ["N", 0.3333, 1.0, 0.4399], ["N", 0.1667, 0.1667, 0.4399], ["N", 0.3333, 0.5, 0.4399], ["N", 0.5, 0.8333, 0.4399], ["N", 0.5, 0.3333, 0.4399], ["N", 0.6667, 0.6667, 0.4399], ["N", 0.8333, 1.0, 0.4399], ["N", 0.6667, 0.1667, 0.4399], ["N", 0.8333, 0.5, 0.4399], ["N", 0.0, 0.8333, 0.4399], ["N", 1.0, 0.3333, 0.4399], ["Ga", 0.1667, 0.6667, 0.4011], ["Ga", 0.3333, 1.0, 0.4011], ["Ga", 0.1667, 0.1667, 0.4011], ["Ga", 0.3333, 0.5, 0.4011], ["Ga", 0.5, 0.8333, 0.4011], ["Ga", 0.5, 0.3333, 0.4011], ["Ga", 0.6667, 0.6667, 0.4011], ["Ga", 0.8333, 1.0, 0.4011], ["Ga", 0.6667, 0.1667, 0.4011], ["Ga", 0.8333, 0.5, 0.4011], ["Ga", 0.0, 0.8333, 0.4011], ["Ga", 1.0, 0.3333, 0.4011], ["N", 0.0, 0.5, 0.3885], ["N", 0.1667, 0.8333, 0.3885], ["N", 0.0, 0.0, 0.3885], ["N", 0.1667, 0.3333, 0.3885], ["N", 0.3333, 0.6667, 0.3885], ["N", 0.3333, 0.1667, 0.3885], ["N", 0.5, 0.5, 0.3885], ["N", 0.6667, 0.8333, 0.3885], ["N", 0.5, 0.0, 0.3885], ["N", 0.6667, 0.3333, 0.3885], ["N", 0.8333, 0.6667, 0.3885], ["N", 0.8333, 0.1667, 0.3885], ["Ga", 0.0, 0.5, 0.3497], ["Ga", 0.1667, 0.8333, 0.3497], ["Ga", 0.0, 0.0, 0.3497], ["Ga", 0.1667, 0.3333, 0.3497], ["Ga", 0.3333, 0.6667, 0.3497], ["Ga", 0.3333, 0.1667, 0.3497], ["Ga", 0.5, 0.5, 0.3497], ["Ga", 0.6667, 0.8333, 0.3497], ["Ga", 0.5, 0.0, 0.3497], ["Ga", 0.6667, 0.3333, 0.3497], ["Ga", 0.8333, 0.6667, 0.3497], ["Ga", 0.8333, 0.1667, 0.3497], ["N", 0.1667, 0.6667, 0.3371], ["N", 0.3333, 1.0, 0.3371], ["N", 0.1667, 0.1667, 0.3371], ["N", 0.3333, 0.5, 0.3371], ["N", 0.5, 0.8333, 0.3371], ["N", 0.5, 0.3333, 0.3371], ["N", 0.6667, 0.6667, 0.3371], ["N", 0.8333, 1.0, 0.3371], ["N", 0.6667, 0.1667, 0.3371], ["N", 0.8333, 0.5, 0.3371], ["N", 0.0, 0.8333, 0.3371], ["N", 1.0, 0.3333, 0.3371], ["H", 0.3333, 1.0, 0.3169], ["H", 0.1667, 0.1667, 0.3169], ["H", 0.3333, 0.5, 0.3169], ["H", 0.5, 0.8333, 0.3169], ["H", 0.6667, 0.6667, 0.3169], ["H", 0.6667, 0.1667, 0.3169], ["H", 0.8333, 0.5, 0.3169], ["H", 0.0, 0.8333, 0.3169], ["H", 1.0, 0.3333, 0.3169], ["Ga", 0.0025, 0.5073, 0.0029], ["Ga", 0.17, 0.8352, 1.0], ["Ga", 0.9984, 0.9998, 0.9986], ["Ga", 0.1687, 0.3355, 0.9998], ["Ga", 0.3337, 0.6683, 0.0001], ["Ga", 0.3303, 0.1683, 0.9996], ["Ga", 0.5035, 0.4964, 0.9991], ["Ga", 0.6661, 0.8313, 0.9994], ["Ga", 0.5027, 0.0016, 0.9995], ["Ga", 0.6647, 0.3316, 0.0005], ["Ga", 0.8327, 0.6656, 0.9984], ["Ga", 0.8355, 0.1691, 0.0009], ["N", 0.1722, 0.6726, 0.0143], ["N", 0.3365, 0.0024, 0.0121], ["N", 0.1632, 0.1662, 0.0126], ["N", 0.3368, 0.5014, 0.0119], ["N", 0.5026, 0.836, 0.0125], ["N", 0.4985, 0.3306, 0.0134], ["N", 0.6673, 0.6672, 0.0123], ["N", 0.8328, 0.9994, 0.0122], ["N", 0.6673, 0.1664, 0.0129], ["N", 0.83, 0.4987, 0.0133], ["N", 0.0017, 0.8347, 0.0117], ["N", 0.0019, 0.3361, 0.0128], ["Ga", 0.1683, 0.6683, 0.052], ["Ga", 0.334, 0.0004, 0.0509], ["Ga", 0.166, 0.1663, 0.051], ["Ga", 0.3342, 0.5003, 0.0507], ["Ga", 0.5006, 0.834, 0.051], ["Ga", 0.4996, 0.3331, 0.0513], ["Ga", 0.6668, 0.6667, 0.0508], ["Ga", 0.8334, 0.9994, 0.0509], ["Ga", 0.6664, 0.1666, 0.0513], ["Ga", 0.8321, 0.5, 0.0514], ["Ga", 0.0, 0.8334, 0.0506], ["Ga", 0.0006, 0.3335, 0.0514], ["N", 0.0, 0.5, 0.0641], ["N", 0.1667, 0.8333, 0.0641], ["N", 0.0, 0.0, 0.0641], ["N", 0.1667, 0.3333, 0.0641], ["N", 0.3333, 0.6667, 0.0641], ["N", 0.3333, 0.1667, 0.0641], ["N", 0.5, 0.5, 0.0641], ["N", 0.6667, 0.8333, 0.0641], ["N", 0.5, 0.0, 0.0641], ["N", 0.6667, 0.3333, 0.0641], ["N", 0.8333, 0.6667, 0.0641], ["N", 0.8333, 0.1667, 0.0641], ["Ga", 0.0, 0.5, 0.1028], ["Ga", 0.1667, 0.8333, 0.1028], ["Ga", 0.0, 0.0, 0.1028], ["Ga", 0.1667, 0.3333, 0.1028], ["Ga", 0.3333, 0.6667, 0.1028], ["Ga", 0.3333, 0.1667, 0.1028], ["Ga", 0.5, 0.5, 0.1028], ["Ga", 0.6667, 0.8333, 0.1028], ["Ga", 0.5, 0.0, 0.1028], ["Ga", 0.6667, 0.3333, 0.1028], ["Ga", 0.8333, 0.6667, 0.1028], ["Ga", 0.8333, 0.1667, 0.1028], ["N", 0.1667, 0.6667, 0.1155], ["N", 0.3333, 1.0, 0.1155], ["N", 0.1667, 0.1667, 0.1155], ["N", 0.3333, 0.5, 0.1155], ["N", 0.5, 0.8333, 0.1155], ["N", 0.5, 0.3333, 0.1155], ["N", 0.6667, 0.6667, 0.1155], ["N", 0.8333, 1.0, 0.1155], ["N", 0.6667, 0.1667, 0.1155], ["N", 0.8333, 0.5, 0.1155], ["N", 0.0, 0.8333, 0.1155], ["N", 1.0, 0.3333, 0.1155], ["Ga", 0.1667, 0.6667, 0.1542], ["Ga", 0.3333, 1.0, 0.1542], ["Ga", 0.1667, 0.1667, 0.1542], ["Ga", 0.3333, 0.5, 0.1542], ["Ga", 0.5, 0.8333, 0.1542], ["Ga", 0.5, 0.3333, 0.1542], ["Ga", 0.6667, 0.6667, 0.1542], ["Ga", 0.8333, 1.0, 0.1542], ["Ga", 0.6667, 0.1667, 0.1542], ["Ga", 0.8333, 0.5, 0.1542], ["Ga", 0.0, 0.8333, 0.1542], ["Ga", 1.0, 0.3333, 0.1542], ["N", 0.0, 0.5, 0.1669], ["N", 0.1667, 0.8333, 0.1669], ["N", 0.0, 0.0, 0.1669], ["N", 0.1667, 0.3333, 0.1669], ["N", 0.3333, 0.6667, 0.1669], ["N", 0.3333, 0.1667, 0.1669], ["N", 0.5, 0.5, 0.1669], ["N", 0.6667, 0.8333, 0.1669], ["N", 0.5, 0.0, 0.1669], ["N", 0.6667, 0.3333, 0.1669], ["N", 0.8333, 0.6667, 0.1669], ["N", 0.8333, 0.1667, 0.1669], ["Ga", 0.0, 0.5, 0.2056], ["Ga", 0.1667, 0.8333, 0.2056], ["Ga", 0.0, 0.0, 0.2056], ["Ga", 0.1667, 0.3333, 0.2056], ["Ga", 0.3333, 0.6667, 0.2056], ["Ga", 0.3333, 0.1667, 0.2056], ["Ga", 0.5, 0.5, 0.2056], ["Ga", 0.6667, 0.8333, 0.2056], ["Ga", 0.5, 0.0, 0.2056], ["Ga", 0.6667, 0.3333, 0.2056], ["Ga", 0.8333, 0.6667, 0.2056], ["Ga", 0.8333, 0.1667, 0.2056], ["N", 0.1667, 0.6667, 0.2183], ["N", 0.3333, 1.0, 0.2183], ["N", 0.1667, 0.1667, 0.2183], ["N", 0.3333, 0.5, 0.2183], ["N", 0.5, 0.8333, 0.2183], ["N", 0.5, 0.3333, 0.2183], ["N", 0.6667, 0.6667, 0.2183], ["N", 0.8333, 1.0, 0.2183], ["N", 0.6667, 0.1667, 0.2183], ["N", 0.8333, 0.5, 0.2183], ["N", 0.0, 0.8333, 0.2183], ["N", 1.0, 0.3333, 0.2183], ["H", 0.3333, 1.0, 0.2385], ["H", 0.1667, 0.1667, 0.2385], ["H", 0.3333, 0.5, 0.2385], ["H", 0.5, 0.8333, 0.2385], ["H", 0.6667, 0.6667, 0.2385], ["H", 0.6667, 0.1667, 0.2385], ["H", 0.8333, 0.5, 0.2385], ["H", 0.0, 0.8333, 0.2385], ["H", 1.0, 0.3333, 0.2385], ["O", 0.7071, 0.0383, 0.642], ["O", 0.0992, 0.5326, 0.8696], ["O", 0.5765, 0.0722, 0.8418], ["Sn", 0.5586, 0.0148, 0.7435], ["O", 0.9888, 0.1918, 0.856], ["Sn", 0.8926, 0.1651, 0.8902], ["O", 0.9932, 0.5279, 0.5873], ["O", 0.1198, 0.5489, 0.6953], ["Sn", 0.4735, 0.97, 0.8095], ["Sn", 0.1199, 0.3892, 0.7182], ["Sn", 0.4704, 0.4668, 0.684], ["O", 0.3553, 0.7523, 0.8572], ["N", 0.9181, 0.3462, 0.6399], ["O", 0.6664, 0.8371, 0.9619], ["O", 0.0638, 0.678, 0.7687], ["O", 0.0089, 0.7983, 0.914], ["O", 0.6428, 0.313, 0.9638], ["Sn", 0.6866, 0.0094, 0.945], ["N", 0.5851, 0.423, 0.8026], ["Ca", 0.6921, 0.4861, 0.6207], ["Sn", 0.069, 0.2073, 0.7784], ["Sn", 0.0218, 0.494, 0.7868], ["Ca", 0.1149, 0.4043, 0.8357], ["Ca", 0.3268, 0.4748, 0.6238], ["O", 0.3229, 0.955, 0.6604], ["O", 0.5142, 0.0128, 0.5952], ["N", 0.7504, 0.9883, 0.9084], ["Sn", 0.1512, 0.1675, 0.9441], ["Ca", 0.5556, 0.2318, 0.8728], ["Ca", 0.5735, 0.9036, 0.8739], ["O", 0.1134, 0.2209, 0.7383], ["Sn", 0.6868, 0.173, 0.6164], ["O", 0.0274, 0.8273, 0.7095], ["O", 0.0285, 0.5367, 0.9679], ["N", 0.9663, 0.2856, 0.7962], ["Sn", 0.6797, 0.4859, 0.9405], ["O", 0.9889, 0.0072, 0.9615], ["O", 0.1603, 0.3307, 0.9631], ["O", 0.677, 0.3245, 0.5923], ["O", 0.2682, 0.27, 0.7894], ["O", 0.6046, 0.7531, 0.8477], ["Ca", 0.9452, 0.1214, 0.6256], ["O", 0.163, 0.8512, 0.5943], ["O", 0.3501, 0.684, 0.9641], ["O", 0.3466, 0.5034, 0.8984], ["N", 0.8344, 0.6602, 0.9615], ["O", 0.4647, 0.6311, 0.7438], ["Sn", 0.0377, 0.5438, 0.6239], ["Ca", 0.8857, 0.4938, 0.8815], ["O", 0.297, 0.4206, 0.7012], ["O", 0.3669, 0.2203, 0.8528], ["N", 0.9555, 0.6584, 0.6397], ["O", 0.1797, 0.8295, 0.9628], ["O", 0.9854, 0.001, 0.7772], ["Sn", 0.7701, 0.5415, 0.8234], ["O", 0.8012, 0.418, 0.7573], ["O", 0.9403, 0.2636, 0.6981], ["O", 0.185, 0.314, 0.5921], ["Ca", 0.6404, 0.3371, 0.7143], ["O", 0.4956, 0.2973, 0.7466], ["O", 0.3709, 0.8671, 0.7336], ["Sn", 0.6397, 0.7441, 0.7254], ["Ca", 0.5641, 0.5742, 0.8753], ["O", 0.7016, 0.824, 0.6876], ["Ca", 0.3179, 0.6972, 0.7649], ["N", 0.2651, 0.2154, 0.6382], ["O", 0.5213, 0.4864, 0.9634], ["O", 0.5494, 0.3087, 0.9148], ["O", 0.0302, 0.0094, 0.593], ["Ca", 0.4695, 0.6136, 0.9379], ["O", 0.8341, 0.503, 0.6935], ["N", 0.3549, 0.4706, 0.8413], ["Sn", 0.3377, 0.8264, 0.9414], ["Ca", 0.9926, 0.3689, 0.9432], ["Sn", 0.273, 0.6299, 0.8909], ["Ca", 0.2282, 0.2837, 0.8801], ["Ca", 0.7486, 0.8305, 0.7917], ["O", 0.8592, 0.4856, 0.9241], ["N", 0.5753, 0.7125, 0.5939], ["O", 0.6135, 0.1289, 0.711], ["O", 0.531, 0.5516, 0.6487], ["O", 0.8275, 0.156, 0.5927], ["N", 0.2177, 0.5961, 0.8067], ["Sn", 0.4659, 0.1606, 0.9427], ["Ca", 0.3337, 0.8587, 0.6216], ["O", 0.2456, 0.6257, 0.6251], ["O", 0.1502, 0.4748, 0.7529], ["O", 0.6961, 0.9495, 0.7342], ["N", 0.3114, 0.1614, 0.9626], ["O", 0.631, 0.5648, 0.7076], ["Sn", 0.0042, 0.6675, 0.9435], ["Ca", 0.6586, 0.8087, 0.6429], ["O", 0.0591, 0.263, 0.9131], ["O", 0.8661, 0.7376, 0.8114], ["O", 0.7951, 0.7643, 0.7481], ["O", 0.8854, 0.8842, 0.6386], ["Ca", 0.9717, 0.9724, 0.7322], ["N", 0.5829, 0.1107, 0.7793], ["Sn", 0.3958, 0.3388, 0.8219], ["O", 0.7861, 0.2573, 0.8773], ["Ca", 0.867, 0.7233, 0.6785], ["O", 0.5861, 0.2434, 0.6406], ["O", 0.6938, 0.4795, 0.8598], ["O", 0.4433, 0.7847, 0.9114], ["Ca", 0.7346, 0.0534, 0.6901], ["O", 0.8322, 0.1736, 0.964], ["O", 0.1699, 0.6687, 0.9202], ["Ca", 0.8351, 0.8302, 0.9321], ["Sn", 0.9775, 0.812, 0.6137], ["Sn", 0.4203, 0.6681, 0.8261], ["O", 0.6581, 0.6192, 0.9155], ["Sn", 0.3928, 0.1551, 0.6559], ["Ca", 0.8049, 0.2204, 0.8316], ["Sn", 0.1766, 0.9349, 0.8924], ["N", 0.5201, 0.8228, 0.7967], ["O", 0.819, 0.6781, 0.5908], ["O", 0.4553, 0.2817, 0.6865], ["Ca", 0.2198, 0.8141, 0.7004], ["Ca", 0.3722, 0.3981, 0.7509], ["Ca", 0.0788, 0.865, 0.791], ["Sn", 0.6191, 0.3087, 0.7755], ["N", 0.9111, 0.4772, 0.8224], ["Ca", 0.1543, 0.7129, 0.8373], ["O", 0.177, 0.107, 0.9078], ["Ca", 0.9006, 0.6323, 0.7385], ["Sn", 0.2452, 0.1654, 0.5999], ["N", 0.508, 0.0058, 0.9596], ["Sn", 0.9358, 0.4205, 0.6777], ["O", 0.3578, 0.9902, 0.9156], ["O", 0.2737, 0.9105, 0.8112], ["N", 0.5144, 0.5795, 0.5911]]}, "definitions": "The barrier for holes is the channel's valence edge less the insulator's, and that for electrons is the insulator's conduction edge less the channel's. By our own rule, the glass's valence edge passes over one filled level for every 20 anions, which in oxides usually puts it 0.2 to 0.7 eV under the highest, and with nitrogen can put it further. Its conduction edge passes over up to as many empty levels that are spread over fewer than ten atoms.", "notes_on_the_results": {"known_limit": "Against 12 measured cases on GaN and SiC, ten of this method's conduction edges were within about 0.8 eV, as often high as low. MgO's was about 3 eV too low, and that of an oxide of Al and Ti 1.5 eV too high. So a change in the barrier for electrons between insulators was no better than predicting none. "}, "run_times": ["r²SCAN and HSE06 on the channel's crystal (4 atoms): 11 s on 16 vCPUs (Intel Xeon).", "melt, quench and vibrations of the glass with PET-MAD, 6 runs (113 atoms): 932 to 2,906 s each on 4 vCPUs (AMD EPYC, Intel Xeon).", "r²SCAN relaxation of the glass in the DFT code, 5 runs (113 atoms): 173 to 2,015 s each on 16 vCPUs (Intel Xeon).", "levels of the glass in the DFT code, once with HSE06 and twice with dielectric-dependent PBE0, 4 runs (113 atoms): 506 to 1,066 s each on 16 vCPUs (Intel Xeon).", "r²SCAN relaxation of the glass in the DFT code, with no result: 628 s on 16 vCPUs (Intel Xeon).", "melt and quench of the insulator on the channel with PET-MAD, 10 runs (299 atoms): 781 to 2,345 s each on 16 vCPUs (AMD EPYC, Intel Xeon).", "r²SCAN relaxation of the stack in the DFT code, 10 runs (389 atoms): 481 to 2,051 s each on 16 vCPUs (Intel Xeon)."]}